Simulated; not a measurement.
{"formula": "Ba2MgAg3Al4", "space_group": "P-4m2", "property": "electric field gradients and quadrupole couplings", "method": {"name": "r²SCAN", "program": "dft", "known_error": "In our tests on 74 crystals, 83 quadrupole couplings of various elements lay typically 10% from the measured ones, and within 25% four times in five, though small ones can be far off."}, "notes": ["The gradients are for atoms at rest. Vzz is the tensor's principal value of largest size. A coupling is the size of eQVzz/h, for the isotope's tabulated quadrupole moment Q (Stone, IAEA, INDC(NDS)-0833, 2021). A site's number counts its element's sites in the structure's order."], "caution": "Some of these results are doubtful; see the notes after them.", "structure": {"cell": {"a": 4.628, "c": 11.404}, "sites": [["Ba", "2g", 0, 0.5, 0.2556], ["Mg", "1a", 0, 0, 0], ["Ag", "1b", 0.5, 0.5, 0], ["Ag", "2g", 0, 0.5, 0.6213], ["Al", "1c", 0.5, 0.5, 0.5], ["Al", "1d", 0, 0, 0.5], ["Al", "2g", 0, 0.5, 0.8624]], "relaxed_in": "r²SCAN", "starting_structure": "a calculated one from the Alexandria database"}, "values": {"sites": {"Ba": {"Vzz_1e21_V_per_m2": 3.86, "asymmetry": 0.17, "isotope": "137Ba", "quadrupole_coupling_size_MHz": 22.0, "highest_NQR_line_MHz": 11.1}, "Mg": {"Vzz_1e21_V_per_m2": -0.55, "asymmetry": 0.0, "isotope": "25Mg", "quadrupole_coupling_size_MHz": 2.67, "highest_NQR_line_MHz": 0.801}, "Ag1": {"Vzz_1e21_V_per_m2": 0.81, "asymmetry": 0.0}, "Ag2": {"Vzz_1e21_V_per_m2": -0.75, "asymmetry": 0.84}, "Al1": {"Vzz_1e21_V_per_m2": -0.54, "asymmetry": 0.0, "Vzz_axis": "along c", "isotope": "27Al", "quadrupole_coupling_size_MHz": 1.91, "highest_NQR_line_MHz": 0.572}, "Al2": {"Vzz_1e21_V_per_m2": -0.56, "asymmetry": 0.0, "Vzz_axis": "along c", "isotope": "27Al", "quadrupole_coupling_size_MHz": 2.0, "highest_NQR_line_MHz": 0.6}, "Al3": {"Vzz_1e21_V_per_m2": -0.81, "asymmetry": 0.57, "Vzz_axis": "at right angles to c", "isotope": "27Al", "quadrupole_coupling_size_MHz": 2.87, "highest_NQR_line_MHz": 0.814}}}, "ground_state": {"method": "r²SCAN", "program": "dft", "energy_above_hull_meV_per_atom": 107, "magnetic_order": "none"}, "notes_on_the_results": {"notes": ["By Löwdin's projections, Al1's p orbital along the axis of Vzz holds 0.79 electrons, and the two across it 0.74 each on average; Al2's p orbital along the axis of Vzz holds 0.79 electrons, and the two across it 0.74 each on average; Al3's p orbital along the axis of Vzz holds 0.93 electrons, and the two across it 0.84 each on average. These counts move charge from anions to cations, so they compare only between sites with like neighbours, and to about 0.03 electron. In our tests an imbalance of under 0.2 electron followed the gradient poorly.", "At Ba, Mg, Ag1 and Ag2, a coarser mesh of k-points may change the gradient by up to a quarter, or by 0.04 × 10²¹ V/m² where it is small.", "Where the asymmetry is near 1, Vzz's sign and axis say little."]}, "run_times": {"this_property": ["r²SCAN single point with electric field gradients, 2 runs (10 atoms): 15 s (768 k-points) and 30 s (1,620 k-points) on 16 vCPUs (Intel Xeon).", "r²SCAN single point (10 atoms, 384 k-points): 26 s on 4 vCPUs (AMD EPYC).", "Together these used 14 vCPU-minutes."]}}